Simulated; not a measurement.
{"formula": "Sn3Bi", "space_group": "P4/mmm", "property": "relaxed structure and formation energy", "method": {"name": "r²SCAN+rVV10", "program": "dft"}, "notes": ["A learned potential took the relaxation's first steps, and DFT finished it. No distortion of lower symmetry was looked for, except any that an order of spins or orbitals brings, so the crystal may be unstable against one.", "The values with spin–orbit coupling rest on a further run, with no atom moved. All the others leave it out.", "The hull is built from a list of measured and predicted phases of these elements, in the same method. Most of those were relaxed by a learned potential and then loosely by DFT, which in a few left the potential's cell as it was.", "Without spin–orbit coupling, which lowers free atoms of Tl, Pb, Bi and Po, the cohesive energy is too high.", "The states at the Fermi level are averaged over about 0.1 eV.", "A label such as Sn1 counts that element's sites, in the structure's order.", "The formation energy is relative to grey Sn and rhombohedral Bi."], "structure": {"cell": {"a": 4.373, "c": 6.183}, "sites": [["Sn", "1a", 0, 0, 0], ["Sn", "1b", 0, 0, 0.5], ["Sn", "1c", 0.5, 0.5, 0], ["Bi", "1d", 0.5, 0.5, 0.5]], "relaxed_in": "r²SCAN+rVV10", "before_relaxation": {"source": "a calculated one from the Alexandria database", "space_group": "P4/mmm", "cell": {"a": 4.429, "c": 6.285}, "sites": [["Sn", "1a", 0, 0, 0], ["Sn", "1b", 0, 0, 0.5], ["Sn", "1c", 0.5, 0.5, 0], ["Bi", "1d", 0.5, 0.5, 0.5]]}}, "values": {"formation_energy_eV_per_atom": 0.095, "energy_above_hull_meV_per_atom": 95, "cohesive_energy_eV_per_atom": 3.14, "band_gap_eV": 0.0, "states_at_fermi_level_per_eV_per_atom": 0.57, "unenhanced_sommerfeld_coefficient_mJ_per_K2_per_mol_of_atoms": 1.34, "density_g_per_cm3": 7.94, "volume_Å3_per_atom": 29.56, "magnetic_order": "none", "formation_energy_with_spin_orbit_eV_per_atom": 0.101, "band_gap_with_spin_orbit_eV": 0.0, "states_at_fermi_level_with_spin_orbit_per_eV_per_atom": 0.63, "dimensions_of_bonding": 3, "is_polar": false, "nearest_neighbours_Å": {"Sn–Bi": 3.09, "Sn–Sn": 3.09}, "neighbours": {"Sn1": "6 Sn at 3.09 Å [octahedron]", "Sn2": "2 Sn at 3.09 Å and 4 Bi at 3.09 Å", "Sn3": "2 Bi at 3.09 Å and 4 Sn at 3.09 Å", "Bi": "6 Sn at 3.09 Å [octahedron]"}, "lowest_mixture_of_other_formulas": [{"formula": "Sn", "share_of_atoms": 0.75}, {"formula": "Bi", "share_of_atoms": 0.25}], "energy_above_that_mixture_meV_per_atom": 95}, "notes_on_the_results": {"notes": ["Another structure of this formula, one from the Materials Project in space group Fm-3m, lies 102 meV per atom above the crystal.", "No moments survive from a start with parallel spins."], "on_the_method": {"known_error": "On compounds with a large volume per atom in our tests, it missed measured formation enthalpies by 0.06 eV per atom and volumes by 1.7% on average. Its competing phases and elements may have used any of our builds. Put on one zero, their energies agreed within 0.13 meV per atom in nine of ten, but about one magnetic run in fifty ended in another state."}}, "run_times": {"relaxation_and_ground_state": ["The learned potential PET-MAD, first guess at the structure, which DFT may not use (4 atoms): 13 s on 4 vCPUs (AMD EPYC).", "r²SCAN+rVV10 single point, 3 runs (4 atoms): from 7 s (256 k-points, light settings) to 12 s (256 k-points, spin-polarised, light settings) on 4 vCPUs (Intel Xeon), summing to 28 s.", "r²SCAN+rVV10 relaxation (4 atoms, 294 k-points, 4 steps): 13 s on 4 vCPUs (Intel Xeon).", "r²SCAN+rVV10 relaxation (4 atoms, 1,694 k-points, 5 steps): 17 s on 16 vCPUs (Intel Xeon).", "r²SCAN+rVV10 single point with band energies (4 atoms, 392 k-points, bands at 186 k-points): 15 s on 4 vCPUs (Intel Xeon).", "r²SCAN+rVV10 single point with density of states (4 atoms, 1,372 k-points): 30 s on 4 vCPUs (Intel Xeon).", "r²SCAN+rVV10+SOC single point with density of states (4 atoms, 1,372 k-points): 19 s on 16 vCPUs (Intel Xeon).", "Together these used 16 vCPU-minutes."]}}